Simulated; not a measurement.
{"formula": "SrCaRhP", "space_group": "Amm2", "property": "orbital make-up of the electronic states", "method": {"name": "r²SCAN, with Löwdin's projections of the states", "program": "our DFT code", "known_error": "In our tests on 61 crystals, our DFT code and VASP agreed within 0.05 eV on a centre and 1 point on a share nine times in ten, but another choice of orbitals often changes a share by 10 to 60% of itself, and typically moves a centre by 0.1 eV, or by 0.3 for an early metal's d and 0.7 for a metal's p."}, "notes": ["Our DFT code projects the states on free atoms' orbitals, made orthogonal by Löwdin's method, and our own script averages over energy, so counts and shares are approximate.", "A shell's centre is the mean energy of the middle 80% of its filled states, over all its element's atoms, and its marks are the means around their 10% and 90% points. Its count includes its share of the bonds, so a formally empty shell has one too.", "Energies are from the Fermi level, and states are counted down to −12 eV, or −17 for P 3p. A shell may have gaps between its marks, so its centre is a mean and needn't be a level. Weight in a distant band can pull a mark far out, and the centre too.", "Densities of states are of both spins, and are converged to about 5%, except beside narrow peaks and in dips. Those at the Fermi level are averaged over about 0.1 eV, so beside a steep edge they take in its tail.", "The rest of the states lies in shells that aren't named, such as most elements' outer s, or in no orbital, as between the atoms. Most metals' empty p shells aren't projected on, so their neighbours' counts and shares take in part of that weight.", "The empty d shells of Sr and Ca are projected on for the shares, and not for the counts.", "The d shells of Sr and Ca are wide enough to take in part of the neighbours' states, so their weight at the Fermi level can be too high."], "values": {"filled_shells": {"Rh 4d": {"electrons_per_atom": 8.9, "centre_eV": -2.23, "lower_mark_eV": -4.1, "upper_mark_eV": -1.1}, "P 3p": {"electrons_per_atom": 4.4, "centre_eV": -3.32, "lower_mark_eV": -4.8, "upper_mark_eV": -0.9}}, "states_at_the_fermi_level_per_eV_per_atom": 0.19, "mean_states_per_eV_per_atom_in_ranges_from_the_fermi_level": {"−1.5 to 0 eV": 0.64, "−0.3 to 0 eV": 0.23, "0 to 0.3 eV": 0.34, "0 to 1.5 eV": 0.58}, "shares_at_the_fermi_level_percent": {"Rh 4d": 29, "P 3p": 19, "Sr 4d": 17, "Ca 3d": 12, "the rest": 24}, "states_at_the_fermi_level_per_eV_per_atom_of_its_element": {"Sr 4d": 0.13, "Ca 3d": 0.092, "Rh 4d": 0.22, "P 3p": 0.14}}, "structure": {"cell": {"a": 4.444, "b": 4.521, "c": 9.647}, "sites": [["Sr", "2a", 0, 0, 0], ["Ca", "2b", 0.5, 0, 0.2938], ["Rh", "2a", 0, 0, 0.6938], ["P", "2b", 0.5, 0, 0.6119]], "relaxed_in": "r²SCAN", "starting_structure": "a calculated one from the Alexandria database"}, "ground_state": {"method": "r²SCAN", "program": "our DFT code", "energy_above_hull_meV_per_atom": 90, "magnetic_order": "none"}, "notes_on_the_results": {"notes": ["Within 1.5 eV of the Fermi level the density of states, per eV and atom and averaged over about 0.1 eV, is highest (1.89) at −1.40 eV. It stays above half of that from −2.53 to −1.23 eV, which reaches beyond those 1.5 eV. Within 1.5 eV of the Fermi level it is lowest (0.15) at −0.05 eV."]}, "run_times": {"this_property": ["Our DFT code, r²SCAN single point with density of states, 2 runs (4 atoms, 648 k-points, 3,840-point k-mesh for the density of states): 20 to 21 s each on 16 vCPUs (AMD EPYC).", "Of these, the runs added for the analysis of the shells (methods run: r²SCAN) used 5.3 vCPU-minutes.", "Of these, the runs added for the analysis of the Fermi level (methods run: r²SCAN) used 5.6 vCPU-minutes.", "A calculation may also rest on runs that weren't added for it."]}}